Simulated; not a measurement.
{"formula": "Cs2PdTeO6", "space_group": "P-3m1", "property": "spin–orbit splittings at the band edges", "method": {"name": "r²SCAN with spin–orbit coupling", "program": "dft", "known_error": "In our tests on 11 semiconductors with no atom heavier than tellurium, r²SCAN's split-off energies were typically 5% under the measured ones (in Carrier and Wei, arXiv:cond-mat/0403409), while its gaps are usually too narrow, and its spin splittings have had only one test against measurement (Sakano et al., arXiv:1205.3005)."}, "notes": ["The bands, and so the gap, were made self-consistent with spin–orbit coupling, with no atom moved.", "The crystal has an inversion, which with time reversal keeps every level twofold, so no band's spins are split.", "The remaining notes are on the crystal's structure and ground state.", "In our tests on compounds of Rh, Ir, Pd, Pt or Au with oxygen or a halogen, the gap in r²SCAN was typically 30 to 50% narrower than HSE06's, which may itself be too wide."], "structure": {"cell": {"a": 6.446, "c": 5.348}, "sites": [["Cs", "2d", "1/3", "2/3", 0.2009], ["Pd", "1a", 0, 0, 0], ["Te", "1b", 0, 0, 0.5], ["O", "6i", 0.1321, 0.8679, 0.7386]], "relaxed_in": "r²SCAN", "starting_structure": "a calculated one from the Alexandria database"}, "values": {"r²SCAN_gap_without_the_coupling_eV": 2.48, "r²SCAN_gap_with_the_coupling_eV": 2.47, "valence_top_at": "Γ", "conduction_bottom_at": "L", "valence_spin_splitting_meV": 0, "valence_spin_splitting_coefficient_α_eV_Å": 0, "conduction_spin_splitting_meV": 0, "conduction_spin_splitting_coefficient_α_eV_Å": 0}, "ground_state": {"method": "r²SCAN", "program": "dft", "energy_above_hull_meV_per_atom": 0, "magnetic_order": "none"}, "notes_on_the_results": {"notes": ["Without the coupling, the valence edge at Γ has three levels within 185 meV. With it, the second pair of levels there lies 162 meV lower than the first, and the third 201 meV lower. The closest fit to one threefold level has a split-off energy of 51 meV. That doesn't count as a value, since unrelated levels can fit an energy so far under their spread by chance.", "Without the coupling, the conduction edge isn't a threefold level that lies clear of the other bands, so it gets no split-off energy."]}, "run_times": {"this_property": ["r²SCAN+SOC single point with band energies (10 atoms, 60 k-points, with a search for the band edges over many further k-points): 7 s on 16 vCPUs (Intel Xeon)."]}}